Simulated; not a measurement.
{"formula": "TlMn(SO4)2", "space_group": "P-1", "property": "magnetic ground state among collinear orders", "method": {"name": "r²SCAN+U (U = 1.7 eV on Mn)", "program": "dft", "known_error": "On oxides and halides with a U in our tests, it told rightly whether a magnet has a net moment or is an antiferromagnet in 158 of 184, missed measured ordered moments by 0.3 μB on average, and gave an order to 10 of 11 that really have none. Its competing phases and elements may have used any of our builds. Put on one zero, their energies agreed within 0.13 meV per atom in nine of ten, but about one magnetic run in fifty ended in another state."}, "notes": ["The moments are spins alone, and a site's is that within a sphere whose radius is about 0.4 of its atom's shortest bond.", "A label such as O2 counts that element's sites, in the structure's order.", "The values with spin–orbit coupling rest on a further run, with no atom moved and the spins started along c. All the others leave it out.", "In our tests on oxides, the gap in r²SCAN with a U missed measured ones by 0.5 eV on average, and was about as often too wide as too narrow."], "caution": "Some of these results are doubtful; see the notes after them.", "values": {"magnetic_order": "antiferromagnetic", "kind_of_order_is_decided_in_this_method": true, "net_moment_μB_per_formula_unit": 0.0, "site_moments_μB": {"Mn": [3.41, -3.41], "O2": [0.03, -0.03]}, "with_spin_orbit": {"sizes_of_spin_moments_μB": {"Mn": 3.41}}, "without_it_on_the_same_k_points": {"sizes_of_spin_moments_μB": {"Mn": 3.41}}, "list_of_orders": [{"order": "the ground state's order (spins opposed in none of the Mn–Mn pairs at 4.72 Å, all at 4.85 Å and none at 8.71 Å)", "energy_meV_per_magnetic_atom": -2.1}, {"order": "spins opposed in none of the Mn–Mn pairs at 4.72 Å, all at 4.85 Å and all at 8.71 Å", "energy_meV_per_magnetic_atom": -2.1}, {"order": "parallel spins", "energy_meV_per_magnetic_atom": 0}, {"order": "spins opposed in none of the Mn–Mn pairs at 4.72 Å, none at 4.85 Å and all at 8.71 Å", "energy_meV_per_magnetic_atom": 0.0}, {"order": "spins opposed in all of the Mn–Mn pairs at 4.72 Å, none at 4.85 Å and none at 8.71 Å", "energy_meV_per_magnetic_atom": 0.6}]}, "structure": {"cell": {"a": 4.719, "b": 4.847, "c": 8.713, "alpha": 76.08, "beta": 74.44, "gamma": 61.67}, "sites": [["Tl", "1a", 0, 0, 0], ["Mn", "1h", 0.5, 0.5, 0.5], ["S", "2i", 0.2223, 0.245, 0.296], ["O", "2i", 0.1026, 0.5027, 0.639], ["O", "2i", 0.2291, 0.9319, 0.3471], ["O", "2i", 0.2835, 0.3174, 0.1215], ["O", "2i", 0.4819, 0.2565, 0.3599]], "relaxed_in": "r²SCAN+U (U = 1.7 eV on Mn)", "starting_structure": "a guess, made by putting other elements into another crystal's structure, and relaxing or resizing it with learned potentials"}, "ground_state": {"method": "r²SCAN+U", "program": "dft", "energy_above_hull_meV_per_atom": 0}, "notes_on_the_results": {"notes": ["By their coarse meshes of k-points, the list's energies can be several meV off.", "Spins are parallel out to 4.72 Å, and opposed in all of the Mn–Mn pairs at 4.85 Å and in all at 4.90 Å. The spins form alternating (010) layers, 4.2 Å apart.", "This is the lowest state found from eight collinear starts. The list's distances and energies, per Mn, are from rougher runs with fewer k-points, on the structure relaxed from parallel spins. With the two compared states relaxed and with the full k-points, this state lies 2.1 meV per Mn below parallel spins. The list leaves out further states, from +0.6 up.", "The electrons with a U may settle in several states, and this is the lowest that a search found in this cell."]}}